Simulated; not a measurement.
{"formula": "CoAs3", "space_group": "Im-3", "property": "the thermal expansion, the Grüneisen parameter, and the volume and bulk modulus when warm", "method": {"name": "quasi-harmonic phonons, starting from the crystal as relaxed in r²SCAN", "program": "The DFT code; the learned potential PET-OMAD; the learned potential PET-MAD; the learned potential PET-OMat", "settings": {"functional": "PBEsol", "axes": false}, "run_in": "PBEsol", "by_quantity": ["bulk modulus: PBEsol, Reuss's bound at 300 K, on the crystal relaxed again in that", "Grüneisen parameter, linear thermal expansion: PBEsol, quasi-harmonic to first order, at 300 K, on the crystal relaxed again in that", "heat capacity: PBEsol, quasi-harmonic to first order, at constant pressure, with the electrons' part, if any, at 300 K, on the crystal relaxed again in that", "mean linear thermal expansion: PBEsol, quasi-harmonic to first order, on the crystal relaxed again in that"], "in_general": "Phonons at a few wavevectors are calculated with the crystal pulled and pushed, after relaxing it in the chosen functional. Grüneisen's relation gives the expansion, at the volume of 0 K. Further anharmonicity and magnetic disorder are left out. For 50 simple crystals at 300 K, PBEsol and r²SCAN were typically 5–10% off measurement, and one time in ten a quarter off (Adachi, 2009; Corruccini and Gniewek, 1961; others). The DFT code gives the forces and stresses. Our own scripts take the compliance and the phonons by finite differences, and sum over the modes. Learned potentials, on structures that they relaxed, usually guide the choice of wavevectors and swelling.", "caveats": ["Learned potentials only chose its wavevectors and screened its stability.", "This first-order formula was chosen here over the full quasi-harmonic one because it matched measured expansions better, and this crystal may have been among those compared."]}, "values": {"mean_linear_thermal_expansion_at_300_K_by_PBEsol_in_10⁻⁶/K": 7.6, "mean_linear_thermal_expansion_from_300_to_1000_K_by_PBEsol_in_10⁻⁶/K": 8.3, "mean_Grüneisen_parameter_at_300_K_by_PBEsol": 1.31, "thermal_pressure_coefficient_at_300_K_by_PBEsol_in_MPa/K": 2.91, "Reuss_bulk_modulus_at_300_K_by_PBEsol_in_GPa": "125.3 (and 129.6 at 0 K without vibrations)", "heat_capacity_at_constant_pressure_at_300_K_by_PBEsol_in_J/(K·mol_of_atoms)": 22.9, "volume_at_300_K_with_vibrations_by_PBEsol_in_Å³_per_atom": "17.06 (and 16.92 without them)", "mean_linear_thermal_expansion_at_300_K_in_the_full_quasi-harmonic_approximation_by_PBEsol_in_10⁻⁶/K": 7.9, "share_of_the_positive_part_of_the_expansion_at_300_K_that_modes_with_a_negative_Grüneisen_parameter_cancel_by_PBEsol_in_%": 0}, "structure": {"cell": {"a": 8.201}, "sites": [["Co", "8c", 0.25, 0.25, 0.25], ["As", "24g", 0, 0.1507, 0.3418]], "relaxed_in": "r²SCAN", "starting_structure": "a measured one from the Crystallography Open Database"}, "notes_on_the_results": {"notes": ["Thermal expansion, quasi-harmonic to first order, in the DFT code with PBEsol, after relaxing the crystal again in that method, to 16.92 Å³ per atom. There it has lost its gap, so these are the phonons of another electronic state. The calculation is without spin, as the crystal had no moments in r²SCAN. The phonons are frozen waves at one special wavevector, in a supercell of 32 atoms, with the crystal pulled and pushed by up to 0.8%. The wavevectors were chosen by the learned potentials PET-OMAD and PET-MAD, which give 7.2 and 8.1 × 10⁻⁶/K for the mean coefficient, on structures that the potentials relaxed and DFT didn't. In our tests such a set typically missed a denser one's mean coefficient by 1%, and one time in ten by 4%.", "At 300 K the mean linear coefficient is 7.6 × 10⁻⁶/K. The mean coefficient is 3.7 at 100 K, 6.7 at 200 K, 8.0 at 400 K, 8.2 at 500 K, 8.4 at 700 K, 8.5 at 1000 K and 8.5 at 1300 K, and averages 8.3 from 300 to 1000 K. The modes and the stiffness are kept as at 0 K, so a real crystal's coefficient usually rises further when hot.", "At 300 K the coefficient is the mean Grüneisen parameter, 1.31, times the heat capacity, 2.22 J/(K cm³), over three times the bulk modulus, 127.4 GPa by Reuss's bound, all at the volume that zero-point motion gives at 0 K. The first two multiply to the thermal pressure coefficient, by which the pressure rises at fixed volume: 2.91 MPa/K. The full quasi-harmonic approximation, which lets the crystal soften as it swells and here, as a simplification, takes each frequency as a straight line in the strain, gives 7.9 × 10⁻⁶/K, which is no surer.", "The lowest third of the modes, at 131 cm⁻¹ on average and with 89% of their kinetic energy on As, have a Grüneisen parameter of 0.82, and add 1.7 × 10⁻⁶/K to the mean coefficient. For the middle third (213 cm⁻¹, 90% on As) those are 1.41 and 2.8, and for the highest (299 cm⁻¹, 54% on Co) 1.77 and 3.2. In our test, a finer set of wavevectors typically moved such a parameter by under 0.1, but by up to 0.4, and a frequency by up to 6%. No mode at these wavevectors has a negative Grüneisen parameter.", "Zero-point motion changes the static crystal's volume by +0.43%, and warming to 300 K by a further +0.42%, which makes 17.06 Å³ per atom. That takes the bulk modulus from the static crystal's 129.6 GPa to 125.3. The heat capacity at 300 K is 22.7 J/(K·mol of atoms) at constant volume, and 22.9 at constant pressure.", "The calculated modes' frequencies follow, in cm⁻¹ at the volume of 0 K, with each one's Grüneisen parameter under an even pressure in brackets. At N: 84 (0.54), 87 (0.63), 90 (0.58), 106 (0.04), 106 (0.84), 122 (0.88), 124 (0.48), 127 (0.50), 129 (1.29), 142 (0.67), 150 (0.81), 154 (0.97), 165 (1.61), 166 (1.10), 171 (0.69), 174 (1.54), 178 (1.31), 181 (1.20), 186 (1.45), 192 (1.03), 203 (1.15), 204 (1.49), 204 (1.23), 205 (1.54), 206 (1.59), 215 (1.40), 221 (1.48), 222 (1.43), 243 (1.65), 243 (1.56), 247 (1.58), 254 (1.56), 257 (1.69), 260 (1.68), 263 (1.53), 267 (1.52), 295 (1.81), 297 (1.65), 300 (1.68), 302 (1.73), 307 (1.92), 308 (1.95), 309 (1.87), 316 (1.81), 319 (1.99), 322 (1.91), 326 (1.82), 334 (1.85).", "In DFT the crystal is stable at the wavevectors that were calculated, near the volume that zero-point motion gives it, and hasn't been tested elsewhere. The electrons are smeared by 0.25 eV, which can hide an instability that comes from states near the Fermi level. The crystal is stable throughout the zone in the learned potentials PET-OMAD, PET-MAD and PET-OMat, on structures that the potentials relaxed and DFT didn't. Left out are defects, melting and other changes of phase, and any anharmonicity beyond the modes' shift with strain."], "on_the_method": {"caveats": ["The wavevectors were chosen by the learned potentials PET-OMAD and PET-MAD, which give 7.2 and 8.1 × 10⁻⁶/K for the mean coefficient, on structures that the potentials relaxed and DFT didn't. In our tests such a set typically missed a denser one's mean coefficient by 1%, and one time in ten by 4%.", "For the middle third (213 cm⁻¹, 90% on As) those are 1.41 and 2.8, and for the highest (299 cm⁻¹, 54% on Co) 1.77 and 3.2. In our test, a finer set of wavevectors typically moved such a parameter by under 0.1, but by up to 0.4, and a frequency by up to 6%."]}}, "run_times": {"this_calculation": ["PBEsol single point, 12 runs (16 atoms): from 3 s (32 k-points) to 9 s (6×6×6 k-mesh) on 4 vCPUs (AMD EPYC), summing to 88 s.", "PBEsol single point, 26 runs (32 atoms, 60 k-points): 29 to 63 s each on 16 vCPUs, summing to 17 min.", "PBEsol relaxation (16 atoms, 6×6×6 k-mesh, 4 steps): 11 s on 16 vCPUs (AMD EPYC).", "The learned potential PET-OMAD, relaxation, and quasi-harmonic phonons in supercells (16-atom unit cell): 1.9 min on 4 vCPUs (AMD EPYC).", "The learned potential PET-MAD, relaxation, and quasi-harmonic phonons in supercells (16-atom unit cell): 2.1 min on 4 vCPUs (AMD EPYC).", "The learned potential PET-OMat, relaxation, and quasi-harmonic phonons in supercells (16-atom unit cell): 1.9 min on 4 vCPUs (AMD EPYC).", "Together these used 5.1 vCPU-hours."]}}